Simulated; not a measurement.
{"formula": "AuSn2GeTe4", "space_group": "P2/m", "property": "plasma frequency and Fermi velocity", "method": {"name": "r²SCAN+rVV10", "program": "The DFT code and BoltzTraP2 26.3.1", "known_error": "In our tests on 28 metals, its plasma frequencies missed the measured ones by 13% in the median and were mostly too high, most of all in the magnets Fe and FeSn, at 1.7 and 2.6 times the measured."}, "notes": ["BoltzTraP2 interpolated the bands from 722 irreducible k-points. The sums over the Fermi surface are at 300 K, without spin–orbit coupling. The plasma frequency is Drude's, unscreened. All electrons are taken to have one mean free path λ, which isn't calculated. Correlations that make electrons heavier are left out."], "structure": {"cell": {"a": 7.404, "b": 4.273, "c": 7.427, "beta": 110.09}, "sites": [["Au", "1a", 0, 0, 0], ["Sn", "1e", 0.5, 0.5, 0], ["Sn", "1g", 0.5, 0, 0.5], ["Ge", "1f", 0, 0.5, 0.5], ["Te", "2m", 0.2353, 0, 0.7434], ["Te", "2n", 0.2313, 0.5, 0.2412]], "relaxed_in": "r²SCAN+rVV10", "starting_structure": "a calculated one from the Alexandria database"}, "values": {"plasma_frequency_eV": 4.14, "rms_fermi_velocity_1e5_m_per_s": 8.09, "resistivity_times_mean_free_path_1e-16_ohm_m2": 24.8, "lowest_plasma_frequency_eV": 3.79, "highest_plasma_frequency_eV": 4.64, "resistivity_times_mean_free_path_along_best_axis_1e-16_ohm_m2": 20.7, "resistivity_times_mean_free_path_along_worst_axis_1e-16_ohm_m2": 28.5}, "ground_state": {"method": "r²SCAN+rVV10", "program": "dft", "energy_above_hull_meV_per_atom": 52, "magnetic_order": "none"}, "notes_on_the_results": {"notes": ["The plasma frequency is 4.64 eV at 3° from [10−1], 3.94 at 3° from [101] and 3.79 along b, with a root mean square of 4.14. On their own k-mesh, these sums have 0.28 states per eV and atom at the Fermi level.", "The resistivity times λ is 20.7 × 10⁻¹⁶ Ω m² at 4° from [10−1], 26.7 at 4° from [101] and 28.5 along b, with a harmonic mean of 24.8."]}, "run_times": {"this_property": ["r²SCAN+rVV10 single point with band energies, 5 runs (8 atoms, 224 k-points): from 10 s (bands at 100 k-points) to 21 s (bands at 722 k-points) on 16 vCPUs (AMD EPYC), summing to 76 s.", "BoltzTraP2, band interpolation and Boltzmann transport, 3 runs (8 atoms, 4 bands): from 7 s (100 irreducible k-points) to 7 s (722 irreducible k-points) on 4 vCPUs (AMD EPYC), summing to 21 s.", "Together these used 22 vCPU-minutes."]}}